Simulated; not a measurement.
{"formula": "V2CrCo3Ga2", "space_group": "Pn-3m", "property": "plasma frequency and Fermi velocity", "method": {"name": "r²SCAN", "program": "The DFT code and BoltzTraP2 26.3.1", "known_error": "In our tests on 28 metals, its plasma frequencies missed the measured ones by 13% in the median and were mostly too high, most of all in the magnets Fe and FeSn, at 1.7 and 2.6 times the measured."}, "notes": ["BoltzTraP2 interpolated the bands from 5200 irreducible k-points. The sums over the Fermi surface are at 300 K, without spin–orbit coupling. The plasma frequency is Drude's, unscreened. All electrons are taken to have one mean free path λ, which isn't calculated. Correlations that make electrons heavier are left out.", "These are the figures of the magnetic order that is given, and can change much with that order.", "The remaining notes are on the crystal's structure and ground state.", "r²SCAN puts the magnetic metals Cr, Fe and Co too low in energy beside many of their compounds, so one that has been made can seem unstable, most of all where that element is among its competing phases.", "r²SCAN can give a metal moments that are too large, or that the real one lacks, and can choose the wrong order."], "structure": {"origin_choice": 2, "cell": {"a": 5.756}, "sites": [["V", "4b", 0, 0, 0], ["Cr", "2a", 0.25, 0.25, 0.25], ["Co", "6d", 0.25, 0.75, 0.75], ["Ga", "4c", 0.5, 0.5, 0.5]], "relaxed_in": "r²SCAN", "starting_structure": "a calculated one, made by putting other elements into a structure from the Materials Project or the Crystallography Open Database and relaxing it with the learned potential PET-OMat"}, "values": {"plasma_frequency_eV": 2.14, "rms_fermi_velocity_1e5_m_per_s": 2.54, "resistivity_times_mean_free_path_1e-16_ohm_m2": 29.7, "spin_polarisation_of_current_percent": 97}, "ground_state": {"method": "r²SCAN", "program": "dft", "energy_above_hull_meV_per_atom": 25, "magnetic_order": "ferrimagnetic"}, "notes_on_the_results": {"notes": ["The mean plasma frequency is 2.12 eV for the majority spin and 0.24 eV for the minority spin, which add in squares. In these sums the two spins have 0.31 and 0.01 states per eV and atom, with root-mean-square velocities of 2.58 and 1.41 × 10⁵ m/s. With one relaxation time, the current's spin polarisation is 97%, in favour of the majority spin."]}, "run_times": {"this_property": ["r²SCAN single point with band energies, 30 runs (16 atoms, 500 k-points, spin-polarised): from 16 s (bands at 55 k-points) to 62 s (bands at 320 k-points) on 16 vCPUs, summing to 21 min.", "BoltzTraP2, band interpolation and Boltzmann transport, 6 runs (16 atoms, 15 bands): from 4 s (28 irreducible k-points) to 63 s (1,938 irreducible k-points) on 4 vCPUs (AMD EPYC), summing to 96 s.", "BoltzTraP2, band interpolation and Boltzmann transport (16 atoms, 15 bands, 5,200 irreducible k-points): 6.4 min on 32 vCPUs (AMD EPYC).", "Together these used 9.2 vCPU-hours."]}}